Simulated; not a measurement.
{"formula": "ScPd5Te", "space_group": "P4/mmm", "property": "electric field gradients and quadrupole couplings", "method": {"name": "r²SCAN", "program": "our DFT code", "known_error": "In our tests on 74 crystals, 83 quadrupole couplings of various elements lay typically 10% from the measured ones, and within 25% four times in five, though small ones can be far off."}, "notes": ["The gradients are for atoms at rest. Vzz is the tensor's principal value of largest size. A coupling is the size of eQVzz/h, for the isotope's tabulated quadrupole moment Q (Stone, IAEA, INDC(NDS)-0833, 2021). A site's number counts its element's sites in the structure's order.", "Spin–orbit coupling is left out, which can move the gradients at and beside Te. In our tests it moved some heavy elements' by next to nothing, and Bi's in Bi₂Se₃ by over half."], "caution": "Some of these results are doubtful; see the notes after them.", "values": {"sites": {"Sc": {"Vzz_1e21_V_per_m2": 0.25, "asymmetry": 0.0, "Vzz_axis": "along c", "isotope": "45Sc", "quadrupole_coupling_size_MHz": 1.31, "highest_NQR_line_MHz": 0.282}, "Pd1": {"Vzz_1e21_V_per_m2": -3.4, "asymmetry": 0.0, "isotope": "105Pd", "quadrupole_coupling_size_MHz": 54.2, "highest_NQR_line_MHz": 16.3}, "Pd2": {"Vzz_1e21_V_per_m2": 3.12, "asymmetry": 0.74, "isotope": "105Pd", "quadrupole_coupling_size_MHz": 49.8, "highest_NQR_line_MHz": 13.8}, "Te": {"Vzz_1e21_V_per_m2": 10.4, "asymmetry": 0.0}}}, "structure": {"cell": {"a": 4.068, "c": 7.378}, "sites": [["Sc", "1a", 0, 0, 0], ["Pd", "1c", 0.5, 0.5, 0], ["Pd", "4i", 0, 0.5, 0.2601], ["Te", "1d", 0.5, 0.5, 0.5]], "relaxed_in": "r²SCAN", "starting_structure": "a calculated one from the Alexandria database"}, "ground_state": {"method": "r²SCAN", "program": "our DFT code", "energy_above_hull_meV_per_atom": 17, "magnetic_order": "none"}, "notes_on_the_results": {"notes": ["The gradient at Pd1 and Pd2 is what is left of large parts that cancel. In our repeats of gradients over 0.3 × 10²¹ V/m² that passed our other checks, our DFT code's and VASP's sizes differed by over a quarter at 3 of 36 sites of Pd and 12 of 55 of Pt.", "At Pd1, Pd2 and Te, a coarser mesh of k-points may change the gradient by up to a quarter, or by 0.04 × 10²¹ V/m² where it is small."]}, "run_times": {"this_property": ["Our DFT code, r²SCAN single point with electric field gradients (7 atoms, 3,136 k-points): 11 s on 16 vCPUs (AMD EPYC).", "Our DFT code, r²SCAN single point with electric field gradients (7 atoms, 1,452 k-points): 24 s on 4 vCPUs (AMD EPYC).", "Together these used 4.5 vCPU-minutes."]}}